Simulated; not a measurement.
{"formula": "NaCd2GaF8", "space_group": "Cmmm", "property": "effective masses", "method": {"name": "r²SCAN without spin–orbit coupling or phonons, as the bare bands' conductivity masses, averaged over each edge's carriers at 300 K", "program": "The DFT code and BoltzTraP2 26.3.1", "known_error": "We have no test on bands as narrow as its holes', whose masses depend strongly on the functional, and whose real carriers often hop as small polarons, while in our tests the electrons' masses of 12 semiconductors were 8% off HSE06's."}, "notes": ["A carrier's mass is the harmonic mean over directions.", "The distance to the next band is the least at one k-point, among the states within 0.1 eV of the edge.", "Values are capped at 50 mₑ. A heavier mass is only rough, and the interpolation's noise can make it far too light.", "Coordinates of k are in the reciprocal axes of the conventional cell.", "The remaining notes are on the crystal's structure and ground state.", "The gap of a halide in r²SCAN is typically 25 to 35% too narrow, by our tests."], "values": {"electron_mass_mₑ": 0.51, "electron_masses_by_direction_mₑ": {"along c": 0.49, "along b": 0.5, "along a": 0.54}, "electron_density_of_states_mass_mₑ": 0.51, "effective_density_of_conduction_states_at_300_K_per_cm3": 9e+18, "conduction_bottom_at": "Γ", "distance_to_the_next_conduction_band_eV": 3.56, "hole_mass_mₑ": 5.2, "hole_masses_by_direction_mₑ": {"along c": 1.8, "along a": "over 50", "along b": "over 50"}, "hole_density_of_states_mass_mₑ": 15, "effective_density_of_valence_states_at_300_K_per_cm3": 1.4e+21, "valence_top_at": "near k = (0.36, 0, 0)", "distance_to_the_next_valence_band_eV": 0.09}, "structure": {"cell": {"a": 6.97, "b": 6.99, "c": 6.802}, "sites": [["Na", "2a", 0, 0, 0], ["Cd", "4l", 0, 0.5, 0.2521], ["Ga", "2d", 0, 0, 0.5], ["F", "4g", 0.3069, 0, 0], ["F", "4h", 0.2785, 0, 0.5], ["F", "8n", 0, 0.1833, 0.2971]], "relaxed_in": "r²SCAN", "starting_structure": "a calculated one from the Alexandria database"}, "ground_state": {"method": "r²SCAN", "program": "dft", "energy_above_hull_meV_per_atom": 32, "magnetic_order": "none"}, "notes_on_the_results": {"notes": ["The valence band comes within 0.02 eV of its top at Γ too.", "Holes, whose edge lies at a point near k = (0.36, 0, 0): 1.81 mₑ along c, 58 along a and 170 along b, with a harmonic mean of 5.22. Their band comes within 0.02 eV of that edge at Γ, where the gap counts as direct. Their density-of-states mass, with all bands and valleys, is 14.7 mₑ. At the edge's own wavevector, the next band lies 0.32 eV lower. Among the states within 0.1 eV of the edge, that vertical distance falls to about 0.09 eV."]}, "run_times": {"this_property": ["r²SCAN single point with band energies, 2 runs (12 atoms, 72 k-points): 4 s (bands at 1 k-point) and 7 s (bands at 62 k-points) on 4 vCPUs (AMD EPYC).", "r²SCAN single point with band energies, 4 runs (12 atoms, 72 k-points): from 11 s (bands at 320 k-points) to 31 s (bands at 284 k-points) on 16 vCPUs (Intel Xeon), summing to 76 s.", "BoltzTraP2, band interpolation and Boltzmann transport (12 atoms, 5 bands, 568 irreducible k-points): 5 s on 4 vCPUs (AMD EPYC).", "Together these used 21 vCPU-minutes."]}}